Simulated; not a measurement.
{"formula": "Ba2PrRuO6", "space_group": "C2/m", "property": "lattice thermal conductivity", "of": {"temperature_K": 300}, "method": {"name": "the phonons' Boltzmann equation with three-phonon, four-phonon and isotope scattering but none by spins, and wave-like tunnelling between branches, on forces from r²SCAN", "program": "Our DFT code, phono3py 4.13 and FourPhonon 1.3, with our own scripts for the force constants", "known_error": "In our test of r²SCAN near 300 K on 44 crystals that are bonded in three dimensions, it lay typically 13% above single crystals' measured values and 50% above polycrystals', and one in ten was off by a factor of 2. None of those was a metal or a magnet, or held hydrogen."}, "notes": ["The crystal is taken as perfectly ordered, and any mixing of its elements on one kind of site, as in a solid solution, would usually lower the conductivity, and greatly if their masses differ widely.", "The conductivity is a mean over directions, for the perfect lattice as it is at 0 K, whether or not that survives to this temperature.", "The force constants were fitted to the forces in 70 randomly displaced supercells, with Born charges found by perturbation theory in our DFT code with PBEsol+U, on the crystal as relaxed in that, with a U of 3.5 eV on Ru.", "The strongest bonds set the cubic forces' share, which says little of a loosely held atom.", "The carriers' medians are weighted by the heat that each mode carries, and that of the free path needn't be the product of the other two. These medians follow whichever modes still carry the heat, so more scattering can raise them.", "Branches are counted from the lowest at each wavevector.", "The phonons' mesh has 810 wavevectors, and a listed mode's share of the heat is that of all its equivalent wavevectors together. The modes nearest Γ also stand for the longer waves that the mesh misses, so their shares, and those of the lowest frequencies, depend on the mesh. The four-phonon rates are sampled at random, so the lifetime and share of a mode that is scattered mostly that way can be far off.", "Tunnelling between branches is in the conductivity, and is left out of the shares of the heat and of the medians.", "The 4f levels of Pr, which scatter phonons and hold heat in a real crystal, are left out.", "An element's sites are numbered in the order in which the structure lists them.", "The heat capacity and the diffusivity too are the vibrations' alone.", "Wavevectors q are in the reciprocal axes of the conventional cell.", "Our tests of these vibrations against measurement had no crystal with a partly filled 4f shell in the core.", "The remaining notes are on the crystal's structure and ground state.", "Pr is calculated as trivalent, with its 4f electrons held in the core, so their moment and levels are left out. Its PAW file is pslibrary's, regenerated with an added f projector that was set by agreement with VASP.", "Pr's filled 4f level can really lie above the anions' bands, and narrow the gap greatly.", "r²SCAN can choose the wrong magnetic order, or give one to a crystal that really has none."], "caution": "The crystal's structure or ground state is in some doubt; see the notes after the results.", "structure": {"cell": {"a": 10.431, "b": 6.018, "c": 6.075, "beta": 125.27}, "sites": [["Ba", "4i", 0.2482, 0, 0.7453], ["Pr", "2a", 0, 0, 0], ["Ru", "2d", 0, 0.5, 0.5], ["O", "4i", 0.2731, 0, 0.2229], ["O", "8j", 0.0266, 0.2706, 0.3007]], "relaxed_in": "r²SCAN", "starting_structure": "a calculated one from the Materials Project"}, "values": {"conductivity_W_per_m_K": 1.9, "conductivity_by_axis_W_per_m_K": {"a": 1.9, "b": 1.8, "c": 2.0}, "isotopically_pure_conductivity_W_per_m_K": 1.9, "conductivity_in_100_nm_grains_W_per_m_K": 1.7, "conductivity_by_axis_within_one_100_nm_grain_W_per_m_K": {"a": 1.7, "b": 1.7, "c": 1.8}, "frequency_below_which_heat_is_carried_in_100_nm_grains_cm-1": {"50%": 111, "90%": 339}, "percent_of_heat_by_the_lowest_three_branches_in_100_nm_grains": 40, "lattice_thermal_diffusivity_mm2_per_s": 0.85, "isochoric_heat_capacity_MJ_per_m3_K": 2.23, "heat_carriers": {"median_free_path_nm": 2.6, "median_speed_km_per_s": 2.1, "median_lifetime_ps": 1.5, "percent_of_heat_capacity_that_carries_half_the_heat": 6.4}, "frequency_below_which_heat_is_carried_cm-1": {"50%": 90, "90%": 332}, "percent_of_heat_by_frequency_cm-1": {"0 to 50": 32, "50 to 100": 20, "100 to 150": 22, "150 to 200": 10, "200 to 250": 3, "250 to 300": 2, "300 to 350": 3, "350 to 400": 4, "over 400": 4}, "percent_of_heat_by_branch": {"1": 13, "2": 19, "3": 13, "4": 3, "5": 2, "6": 2, "7 to 30": 49}, "modes_that_carry_the_most_heat": [{"branch": 3, "at": "q = (0, 0, 1/9)", "equivalent_wavevectors": 2, "frequency_cm-1": 41, "speed_km_per_s": 5.2, "lifetime_ps": 11, "percent_of_heat": 2.5}, {"branch": 3, "at": "q = (1/5, 0, 0)", "equivalent_wavevectors": 2, "frequency_cm-1": 47, "speed_km_per_s": 5.6, "lifetime_ps": 8.8, "percent_of_heat": 2.4}, {"branch": 3, "at": "q = (1/5, 0, −1/9)", "equivalent_wavevectors": 2, "frequency_cm-1": 39, "speed_km_per_s": 5.3, "lifetime_ps": 9.6, "percent_of_heat": 2.2}, {"branch": 2, "at": "q = (0, 0, 1/9)", "equivalent_wavevectors": 2, "frequency_cm-1": 25, "speed_km_per_s": 3.4, "lifetime_ps": 21, "percent_of_heat": 2.0}, {"branch": 3, "at": "q = (0, 1/9, 0)", "equivalent_wavevectors": 2, "frequency_cm-1": 35, "speed_km_per_s": 5.5, "lifetime_ps": 7.0, "percent_of_heat": 1.5}, {"branch": 2, "at": "q = (1/5, 0, −1/9)", "equivalent_wavevectors": 2, "frequency_cm-1": 23, "speed_km_per_s": 3.5, "lifetime_ps": 15, "percent_of_heat": 1.5}, {"branch": 2, "at": "q = (0, 1/9, 1/9)", "equivalent_wavevectors": 4, "frequency_cm-1": 29, "speed_km_per_s": 3.4, "lifetime_ps": 9.0, "percent_of_heat": 1.4}, {"branch": 2, "at": "q = (1/5, 0, 0)", "equivalent_wavevectors": 2, "frequency_cm-1": 20, "speed_km_per_s": 2.5, "lifetime_ps": 20, "percent_of_heat": 1.1}], "heat_capacity_weighted_anharmonic_linewidth_percent_of_frequency": 3.9, "cubic_forces_at_classical_thermal_displacements_percent_of_harmonic": 15, "four_phonon_percent_of_heat_carrying_phonons_scattering": 18, "tunnelling_percent_of_conductivity": 20}, "ground_state": {"method": "r²SCAN", "program": "our DFT code", "energy_above_hull_meV_per_atom": 0, "magnetic_order_without_4f_moments": "antiferromagnetic"}, "notes_on_the_results": {"notes": ["The forces are those of the antiferromagnetic state that was calculated, at 0 K. Its spins then have less symmetry than the crystal, so the fit averages the force constants over their domains, and misses the harmonic forces by 0.6%. Heat that the spins carry is left out, and so is their scattering of phonons. That scattering would lower the lattice's part, above all where the spins are disordered. In our test at 300 K, MnF₂, MnO and MnTe, and NiO and Fe₂O₃ with a U, came out at 0.7 to 1.4 times their measured conductivities, but Cr₂O₃ at 3.4 times.", "The conductivity would be 20% higher without four-phonon scattering, and 1% lower in the relaxation-time approximation.", "Our own correction for the longest sound waves, which phono3py's mesh samples poorly, gives 7% of the conductivity.", "The grains' walls are taken to scatter every phonon. The conductivity in grains includes 0.38 W/(m K) of tunnelling, which was calculated again with the walls' scattering added to the modes' widths. The values by axis within one grain include tunnelling.", "Tunnelling isn't calculated again for the mean values without four-phonon scattering and with one isotope of each element, but is held at 0.38 W/(m K).", "By the fitted force constants, the lowest optical mode at Γ is 51 cm⁻¹, with 100% of its kinetic energy on O (90% on O2 and 10% on O1); and the lowest mode of the waves that double the cell, at the zone-boundary point q = (1, 0, 0), is 45 cm⁻¹, moving the atoms mostly along b, with 63% of its kinetic energy on Ba and 37% on O (36% on O2). A mode can be low because its atoms are heavy, so these shares needn't show which atom is held most loosely.", "A separate calculation of its harmonic spectrum, by frozen waves, found no imaginary mode at its own wavevectors.", "The remaining notes are on the crystal's structure and ground state.", "Without a U, the gap in r²SCAN of a compound with moments on an open d shell can be several times too narrow.", "The ground state leaves out spin–orbit coupling, which is strong on Ru, and can change or remove the moments, and with them the order and any gap."]}, "run_times": {"this_property": ["Drawing of randomly displaced supercells: 2 s on 4 vCPUs (AMD EPYC).", "Our DFT code, r²SCAN single point, 74 runs (spin-polarised): from 15 s (80 atoms, 4 k-points) to 1.8 min (100 atoms, 12 k-points) on 16 vCPUs (AMD EPYC), summing to 45 min.", "Our DFT code, PBEsol+U single point (20 atoms, 36 k-points, spin-polarised): 26 s on 4 vCPUs (AMD EPYC).", "Our DFT code, PBEsol+U single point (20 atoms, 120 k-points, spin-polarised): 22 s on 16 vCPUs (AMD EPYC).", "Our DFT code, PBEsol+U relaxation (20 atoms, 36 k-points, spin-polarised, 7 steps): 48 s on 16 vCPUs (AMD EPYC).", "Our DFT code, PBEsol+U single point with band energies, 2 runs (20 atoms, 120 k-points, spin-polarised): 24 s (bands at 45 k-points) and 32 s (bands at 131 k-points) on 16 vCPUs (AMD EPYC).", "Our DFT code, PBEsol+U DFPT permittivity and Born charges with their ground state (20 atoms, 72 k-points, 480-point k-mesh for the field's response in a reduced basis, spin-polarised): 6.8 min on 32 vCPUs (Intel Xeon).", "phono3py and FourPhonon, phonon Boltzmann transport with three-phonon scattering and randomly sampled four-phonon processes, after a fit of force constants to given forces (10 atoms, 810 three-phonon q-points): 4.8 min on 16 vCPUs (AMD EPYC).", "Together these used 18 vCPU-hours."]}}